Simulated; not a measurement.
{"formula": "Dy3S2Cl5", "space_group": "Pnma", "property": "band gap", "method": {"name": "HSE06, without phonons or spin–orbit coupling", "program": "our DFT code", "known_error": "In our tests on crystals other than halides to which it gave 4 to 6 eV, HSE06 missed 14 measured band gaps by 0.4 eV on average, nearly always too narrow, and 28 edges of absorption by as much, either way."}, "notes": ["HSE06's band edges were sought on its k-mesh, at points where the ground state's bands lie at or near their edges, and where its own levels pointed to a narrower gap. So a place that symmetry doesn't fix is usually taken from those bands, and is only rough.", "Real 4f levels can lie within the gap, and absorb light below it.", "Coordinates of k are in the reciprocal axes of the conventional cell.", "The remaining notes are on the crystal's structure and ground state.", "Dy is calculated as trivalent, with its 4f electrons held in the core, so their moment and levels are left out. Its PAW file is pslibrary's, regenerated with an added f projector that was set by agreement with VASP."], "structure": {"cell": {"a": 6.793, "b": 21.653, "c": 6.339}, "sites": [["Dy", "4c", 0.0395, 0.25, 0.0506], ["Dy", "8d", 0.1221, 0.0975, 0.4507], ["S", "8d", 0.1693, 0.6721, 0.6899], ["Cl", "4c", 0.1857, 0.25, 0.6549], ["Cl", "8d", 0.0371, 0.6166, 0.1643], ["Cl", "8d", 0.1695, 0.5196, 0.6748]], "relaxed_in": "r²SCAN", "starting_structure": "a calculated one from the Materials Project"}, "values": {"band_gap_eV": 4.31, "gap_type": "indirect", "valence_top_at": "Γ", "conduction_bottom_at": "near k = (0.2, 0, 0.44)", "least_direct_gap_eV": 4.39, "least_direct_gap_at": "Γ"}, "ground_state": {"method": "r²SCAN", "program": "our DFT code", "energy_above_hull_meV_per_atom": 6, "band_gap_eV": 3.67, "magnetic_order_without_4f_moments": "none"}, "run_times": {"this_property": ["Our DFT code, HSE06 single point with band energies (40 atoms, 9 k-points, bands at 8 k-points): 8.6 min on 32 vCPUs (AMD EPYC)."]}}